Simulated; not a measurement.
{"formula": "PuPO4", "space_group": "P2_1/c", "property": "phonon spectrum", "method": {"name": "harmonic phonons by finite displacements in r²SCAN", "program": "The DFT code for the forces and phonopy 4.13 for the interpolation, with our own scripts for the force constants and sums", "known_error": "In our tests of r²SCAN on magnetic insulators, mostly with a U, the highest optical frequency at Γ, without any longitudinal shift, was typically 1% from the measured one and at worst 35% (17 crystals), and the entropy, which lacks the spins' part, up to 22% too low (4)."}, "notes": ["The force constants are from frozen waves at 8 distinct wavevectors, on a superlattice that is at least 12 Å across.", "The LO–TO splitting is from Born charges and ε∞ found by perturbation theory with PBEsol+U, on the crystal as relaxed in PBEsol+U, with a U of 4 eV on Pu, so the longitudinal modes and the highest frequency are less sure than the rest.", "The optical frequencies at Γ are without the shift of the longitudinal modes.", "The sums over the modes are given whether or not the crystal survives to each temperature, and leave out anharmonicity, thermal expansion and the spins' part.", "An instability between the calculated wavevectors could be missed, as could a weak one to a uniform strain.", "The Debye temperature is that of a Debye spectrum with the same mean frequency, and can lie far from the usual one, which rests on the sound waves.", "The dispersion's lines are in the reciprocal axes of the conventional cell, and run from Γ up to the wave that doubles the primitive cell. A point with * is interpolated, which is least sure for the lowest branches, and can make a real mode imaginary. At ζ = 0 the longitudinal modes have their shift for that direction.", "Wavevectors q are in the reciprocal axes of the conventional cell.", "The vibrations are calculated without spin–orbit coupling, which can shift them with such heavy atoms.", "We haven't tested the vibrations of any compound of Np, Pu, Am or Cm against measurement.", "The remaining notes are on the crystal's structure and ground state.", "A partly filled 5f shell has several states in r²SCAN, and a calculation can end in one that is up to 0.1 eV per atom above the lowest, with another gap and another ranking of the magnetic orders.", "r²SCAN puts the filled 5f levels of plutonium too high and the empty ones too low, so the real gap may be much wider than r²SCAN's, as it was by 1.5 to 2 eV in our tests of three dioxides.", "With spin–orbit coupling a gap in r²SCAN is usually too narrow, so it needn't be nearer the real one than the gap without.", "r²SCAN can choose the wrong magnetic order, or give one to a crystal that really has none."], "caution": "The crystal's structure or ground state is in some doubt; see the notes after the results.", "structure": {"cell": {"a": 6.428, "b": 7.023, "c": 8.133, "beta": 126.36}, "sites": [["Pu", "4e", 0.1838, 0.1658, 0.2864], ["P", "4e", 0.3051, 0.6655, 0.1909], ["O", "4e", 0.1117, 0.6669, 0.6117], ["O", "4e", 0.1925, 0.509, 0.2495], ["O", "4e", 0.3306, 0.6062, 0.0212], ["O", "4e", 0.4174, 0.2189, 0.1315]], "relaxed_in": "r²SCAN", "starting_structure": "a calculated one from the Materials Project"}, "values": {"has_imaginary_modes": false, "highest_frequency_cm-1": 1156, "optical_frequencies_at_gamma_cm-1": [68, 72, 73, 76, 87, 96, 98, 104, 109, 139, 144, 145, 152, 165, 168, 176, 182, 187, 188, 196, 209, 217, 218, 224, 229, 242, 247, 252, 253, 274, 281, 284, 287, 383, 388, 397, 405, 458, 484, 489, 506, 520, 525, 546, 549, 552, 559, 560, 573, 600, 608, 611, 617, 952, 954, 958, 967, 987, 992, 994, 1011, 1014, 1020, 1024, 1050, 1051, 1065, 1071, 1083], "highest_longitudinal_frequency_at_gamma_cm-1": 1154, "frequencies_at_zone_boundary_cm-1": {"q = (0, 1/2, 0)": [48, 48, 55, 55, 76, 76, 92, 92, 96, 96, 105, 105, 135, 135, 158, 158, 159, 159, 182, 182, 195, 195, 210, 210, 226, 226, 234, 234, 243, 243, 260, 260, 270, 270, 291, 291, 382, 382, 401, 401, 474, 474, 495, 495, 538, 538, 545, 545, 553, 553, 569, 569, 604, 604, 614, 614, 956, 956, 960, 960, 991, 991, 1020, 1020, 1032, 1032, 1040, 1040, 1065, 1065, 1085, 1085], "q = (0, 0, 1/2)": [49, 49, 61, 61, 77, 77, 86, 86, 100, 100, 109, 109, 148, 148, 164, 164, 170, 170, 187, 187, 199, 199, 209, 209, 215, 215, 222, 222, 241, 241, 259, 259, 273, 273, 291, 291, 376, 376, 406, 406, 472, 472, 496, 496, 523, 523, 545, 545, 566, 566, 570, 570, 606, 606, 614, 614, 955, 955, 960, 960, 984, 984, 1003, 1003, 1027, 1027, 1052, 1052, 1058, 1058, 1105, 1105], "q = (0, 1/2, 1/2)": [54, 54, 76, 76, 78, 78, 86, 86, 102, 102, 111, 111, 136, 136, 152, 152, 181, 181, 187, 187, 205, 205, 213, 213, 224, 224, 237, 237, 238, 238, 252, 252, 267, 267, 286, 286, 388, 388, 389, 389, 478, 478, 490, 490, 534, 534, 537, 537, 565, 565, 569, 569, 609, 609, 612, 612, 955, 955, 959, 959, 992, 992, 995, 995, 1035, 1035, 1049, 1049, 1080, 1080, 1082, 1082], "q = (1/2, 0, 1/2)": [57, 57, 64, 64, 84, 84, 97, 97, 103, 103, 118, 118, 132, 132, 146, 146, 173, 173, 190, 190, 195, 195, 211, 211, 226, 226, 234, 234, 242, 242, 259, 259, 268, 268, 307, 307, 386, 386, 399, 399, 462, 462, 468, 468, 525, 525, 548, 548, 549, 549, 564, 564, 631, 631, 636, 636, 954, 954, 962, 962, 992, 992, 1006, 1006, 1016, 1016, 1034, 1034, 1059, 1059, 1126, 1126], "q = (1/2, 0, 0)": [60, 62, 71, 76, 78, 84, 86, 105, 107, 108, 124, 130, 141, 147, 149, 154, 165, 177, 180, 182, 184, 203, 210, 213, 218, 221, 230, 234, 236, 256, 257, 261, 286, 293, 293, 302, 378, 384, 401, 405, 452, 457, 460, 477, 524, 525, 543, 547, 556, 558, 561, 562, 625, 627, 627, 640, 956, 957, 959, 960, 983, 994, 995, 1007, 1009, 1020, 1028, 1037, 1059, 1076, 1106, 1156], "q = (1/2, 1/2, 1/2)": [60, 60, 78, 78, 82, 82, 91, 91, 110, 110, 128, 128, 138, 138, 143, 143, 180, 180, 182, 182, 192, 192, 213, 213, 219, 219, 233, 233, 247, 247, 252, 252, 292, 292, 296, 296, 380, 380, 398, 398, 464, 464, 464, 464, 537, 537, 539, 539, 549, 549, 564, 564, 630, 630, 634, 634, 955, 955, 959, 959, 995, 995, 1010, 1010, 1022, 1022, 1029, 1029, 1062, 1062, 1117, 1117], "q = (1/2, 1/2, 0)": [67, 67, 78, 78, 86, 86, 94, 94, 116, 116, 129, 129, 139, 139, 160, 160, 166, 166, 182, 182, 197, 197, 210, 210, 216, 216, 235, 235, 254, 254, 272, 272, 278, 278, 296, 296, 386, 386, 393, 393, 450, 450, 471, 471, 532, 532, 540, 540, 557, 557, 560, 560, 623, 623, 634, 634, 954, 954, 960, 960, 987, 987, 1000, 1000, 1019, 1019, 1044, 1044, 1067, 1067, 1122, 1122]}, "dispersion_cm-1": {"(ζ, 0, 0)": {"ζ = 0": [0, 0, 0, 68, 72, 73, 76, 87, 96, 98, 104, 109, 144, 145, 149, 152, 168, 172, 176, 187, 188, 196, 208, 217, 218, 224, 224, 229, 247, 252, 253, 274, 279, 281, 284, 293, 383, 388, 397, 405, 458, 484, 489, 506, 520, 525, 549, 552, 555, 559, 560, 573, 608, 611, 617, 627, 952, 957, 958, 967, 987, 994, 997, 1011, 1017, 1020, 1024, 1050, 1051, 1071, 1083, 1151], "ζ = 1/4*": [38, 43, 65, 69, 74, 84, 88, 93, 103, 104, 106, 124, 131, 147, 149, 160, 170, 174, 177, 186, 193, 202, 212, 214, 216, 223, 229, 229, 232, 254, 262, 265, 269, 287, 291, 296, 382, 385, 400, 404, 454, 473, 475, 490, 521, 526, 544, 551, 553, 556, 562, 568, 616, 620, 628, 630, 955, 956, 959, 963, 988, 990, 995, 1008, 1013, 1023, 1024, 1043, 1064, 1065, 1096, 1153], "ζ = 1/2": [60, 62, 71, 76, 78, 84, 86, 105, 107, 108, 124, 130, 141, 147, 149, 154, 165, 177, 180, 182, 184, 203, 210, 213, 218, 221, 230, 234, 236, 256, 257, 261, 286, 293, 293, 302, 378, 384, 401, 405, 452, 457, 460, 477, 524, 525, 543, 547, 556, 558, 561, 562, 625, 627, 627, 640, 956, 957, 959, 960, 983, 994, 995, 1007, 1009, 1020, 1028, 1037, 1059, 1076, 1106, 1156]}, "(0, ζ, 0)": {"ζ = 0": [0, 0, 0, 68, 72, 74, 76, 87, 98, 98, 104, 109, 139, 144, 145, 161, 165, 168, 176, 182, 188, 192, 209, 217, 218, 223, 229, 239, 242, 252, 253, 268, 274, 281, 287, 289, 383, 388, 398, 405, 458, 484, 489, 506, 525, 542, 546, 549, 552, 559, 560, 573, 600, 608, 611, 617, 954, 955, 958, 967, 992, 994, 1011, 1014, 1020, 1024, 1050, 1051, 1065, 1068, 1071, 1099], "ζ = 1/4*": [26, 32, 55, 66, 69, 74, 79, 90, 96, 97, 101, 112, 137, 142, 150, 155, 158, 166, 178, 188, 191, 200, 205, 213, 222, 225, 229, 236, 240, 251, 259, 262, 270, 277, 289, 291, 379, 391, 394, 404, 463, 484, 487, 503, 529, 543, 546, 548, 548, 557, 563, 572, 601, 607, 612, 616, 955, 955, 959, 965, 990, 993, 1015, 1017, 1027, 1028, 1044, 1048, 1064, 1067, 1075, 1094], "ζ = 1/2": [48, 48, 55, 55, 76, 76, 92, 92, 96, 96, 105, 105, 135, 135, 158, 158, 159, 159, 182, 182, 195, 195, 210, 210, 226, 226, 234, 234, 243, 243, 260, 260, 270, 270, 291, 291, 382, 382, 401, 401, 474, 474, 495, 495, 538, 538, 545, 545, 553, 553, 569, 569, 604, 604, 614, 614, 956, 956, 960, 960, 991, 991, 1020, 1020, 1032, 1032, 1040, 1040, 1065, 1065, 1085, 1085]}, "(0, 0, ζ)": {"ζ = 0": [0, 0, 0, 68, 72, 73, 76, 87, 96, 99, 104, 109, 144, 145, 152, 158, 168, 176, 180, 187, 188, 196, 203, 217, 218, 224, 229, 229, 247, 252, 252, 253, 274, 281, 284, 306, 383, 388, 397, 405, 458, 484, 489, 506, 520, 525, 549, 552, 559, 560, 573, 575, 602, 608, 611, 617, 952, 955, 958, 967, 987, 992, 994, 1011, 1020, 1024, 1050, 1051, 1052, 1071, 1083, 1113], "ζ = 1/4*": [28, 33, 58, 62, 74, 77, 81, 84, 92, 100, 107, 112, 142, 152, 156, 158, 167, 174, 184, 190, 191, 194, 205, 214, 218, 224, 226, 232, 240, 241, 256, 260, 270, 280, 286, 300, 377, 383, 401, 407, 462, 481, 491, 503, 521, 525, 545, 549, 559, 567, 571, 573, 602, 610, 611, 616, 954, 955, 958, 965, 986, 987, 998, 1011, 1018, 1030, 1049, 1052, 1056, 1062, 1093, 1112], "ζ = 1/2": [49, 49, 61, 61, 77, 77, 86, 86, 100, 100, 109, 109, 148, 148, 164, 164, 170, 170, 187, 187, 199, 199, 209, 209, 215, 215, 222, 222, 241, 241, 259, 259, 273, 273, 291, 291, 376, 376, 406, 406, 472, 472, 496, 496, 523, 523, 545, 545, 566, 566, 570, 570, 606, 606, 614, 614, 955, 955, 960, 960, 984, 984, 1003, 1003, 1027, 1027, 1052, 1052, 1058, 1058, 1105, 1105]}}, "density_of_states": {"bin_width_cm-1": 100, "percent_of_modes": [12, 18, 19, 5, 7, 11, 6, 0, 0, 9, 11, 2]}, "mean_frequency_cm-1": 456, "mean_frequency_by_element_cm-1": {"Pu": 101, "P": 642, "O": 498}, "debye_temperature_of_the_mean_frequency_K": 874, "widest_gap_cm-1": 309, "branch_groups": [{"branches": 36, "range_cm-1": [0, 310], "kinetic_energy_percent": {"O": 56, "Pu": 33, "P": 11}}, {"branches": 4, "range_cm-1": [375, 407], "kinetic_energy_percent": {"O": 98}}, {"branches": 4, "range_cm-1": [450, 506], "kinetic_energy_percent": {"O": 97}}, {"branches": 8, "range_cm-1": [520, 575], "kinetic_energy_percent": {"O": 77, "P": 23}}, {"branches": 4, "range_cm-1": [600, 643], "kinetic_energy_percent": {"O": 76, "P": 24}}, {"branches": 4, "range_cm-1": [952, 967], "kinetic_energy_percent": {"O": 96}}, {"branches": 12, "range_cm-1": [983, 1156], "kinetic_energy_percent": {"O": 59, "P": 41}}], "zero_point_energy_meV_per_atom": 84.8, "vibrational_free_energy_meV_per_atom": {"50 K": 84, "100 K": 83, "200 K": 73, "298 K": 56, "600 K": -27, "1000 K": -188}, "vibrational_entropy_J_per_K_mol_atoms": {"50 K": 1.7, "100 K": 5.6, "200 K": 13.1, "298 K": 19.1, "600 K": 32.8, "1000 K": 44.5}, "isochoric_heat_capacity_J_per_K_mol_atoms": {"50 K": 3.5, "100 K": 8.0, "200 K": 13.5, "298 K": 16.9, "600 K": 21.8, "1000 K": 23.7}, "isochoric_specific_heat_at_298_K_J_per_g_K": 0.299, "mean_on_site_force_constant_N_per_m": {"Pu": 191, "P": 997, "O": 327}, "rms_displacement_along_one_axis_at_298_K_Å": {"Pu": 0.069, "P": 0.065, "O": 0.091}, "rms_displacement_along_one_axis_at_0_K_Å": {"Pu": 0.028, "P": 0.039, "O": 0.058}, "rms_displacement_by_axis_at_298_K_Å": {"Pu": {"a": 0.068, "b": 0.067, "c": 0.068}, "P": {"a": 0.062, "b": 0.066, "c": 0.065}, "O": {"a": 0.086, "b": 0.094, "c": 0.088}}}, "ground_state": {"method": "r²SCAN", "program": "dft", "energy_above_hull_meV_per_atom": 0, "magnetic_order": "ferromagnetic", "kind_of_order_is_decided_in_this_method": false}, "notes_on_the_results": {"notes": ["The zone's boundary is listed only where a wave doubles the cell. The softest mode there has 80% of its kinetic energy on Pu and 14% on O. Pu moves furthest.", "The forces are those of its calculated ferromagnetic order at 0 K.", "The remaining notes are on the crystal's structure and ground state.", "The ground state's moments on plutonium are the spins alone, without the orbital moments that spin–orbit coupling brings. The real moments on plutonium, and their order, may be quite different, or they may vanish.", "The magnetic order is undecided, since the lowest states are too close to rank with confidence."]}, "run_times": {"this_property": ["r²SCAN single point, 163 runs (spin-polarised): from 89 s (24 atoms, 192 k-points) to 30 min (48 atoms, 96 k-points) on 16 vCPUs (AMD EPYC), summing to 32 h.", "r²SCAN single point, with its SCF unconverged (48 atoms, 96 k-points, spin-polarised): 29 min on 16 vCPUs (AMD EPYC).", "PBEsol+U single point, 4 runs (24 atoms, spin-polarised): from 18 s (3×3×3 k-mesh, light settings) to 66 s (36 k-points) on 4 vCPUs (AMD EPYC), summing to 2.2 min.", "PBEsol+U single point (24 atoms, 144 k-points, spin-polarised): 54 s on 16 vCPUs (AMD EPYC).", "PBEsol+U search for the lowest filling of the orbitals, 2 runs (24 atoms, 8 k-points, spin-polarised, light settings): 25 s to 1.7 min each on 4 vCPUs (AMD EPYC).", "PBEsol+U relaxation (24 atoms, 36 k-points, spin-polarised, 7 steps): 68 s on 16 vCPUs (AMD EPYC).", "PBEsol+U single point with band energies, 2 runs (24 atoms, 144 k-points, spin-polarised): 45 s (bands at 24 k-points) and 75 s (bands at 99 k-points) on 16 vCPUs (AMD EPYC).", "PBEsol+U DFPT permittivity and Born charges with their ground state (24 atoms, 36 k-points, 4×4×4 k-mesh for the field's response in a reduced basis, spin-polarised): 2.3 min on 16 vCPUs (AMD EPYC).", "phonopy, phonon spectrum and thermal properties from given force constants (24 atoms): 7 s on 4 vCPUs (AMD EPYC).", "phonopy, phonon density of states from given force constants (24 atoms): 4 s on 4 vCPUs (AMD EPYC).", "phonopy, phonon dispersion from given force constants (24 atoms): 2 s on 4 vCPUs (AMD EPYC).", "Together these used 519 vCPU-hours."]}}